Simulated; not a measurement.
{"formula": "TeSe2O6", "space_group": "R3", "property": "piezoelectric response", "method": {"name": "r²SCAN+rVV10, from the Berry phases and stresses of strained cells, the Born charges and the vibrations at Γ, at 0 K, with the response to a field in r²SCAN", "program": "dft", "known_error": "In our tests of r²SCAN on three crystals like wurtzite, d₃₃ was 2 to 20% from the measured one, and a soft crystal's coefficients, or those whose electrons' and atoms' parts largely cancel, can be much further off."}, "notes": ["The values leave out spin–orbit coupling.", "The remaining notes are on the crystal's structure and ground state.", "The gap in r²SCAN+rVV10 is typically 20 to 30% too narrow, by our tests.", "With spin–orbit coupling a gap in r²SCAN+rVV10 is usually too narrow, so it needn't be nearer the real one than the gap without."], "structure": {"cell": {"a": 5.047, "c": 18.81}, "sites": [["Te", "3a", 0, 0, 0], ["Se", "3a", 0, 0, 0.2242], ["Se", "3a", 0, 0, 0.4431], ["O", "9b", 0.0334, 0.6808, 0.9293], ["O", "9b", 0.0342, 0.3524, 0.0712]], "relaxed_in": "r²SCAN+rVV10", "starting_structure": "a calculated one from the Alexandria database"}, "values": {"largest_longitudinal_e_C_per_m2": null, "largest_longitudinal_d_pC_per_N": null, "largest_shear_d_pC_per_N": null, "size_of_hydrostatic_d_pC_per_N": null, "largest_longitudinal_g_mV_m_per_N": null, "largest_thickness_coupling_k2_percent": null, "largest_shear_thickness_coupling_k2_percent": null, "largest_clamped_film_e31f_C_per_m2": null, "largest_harvesting_figure_GPa": null, "e_C_per_m2": null, "d_pC_per_N": null}, "ground_state": {"method": "r²SCAN+rVV10", "program": "dft", "energy_above_hull_meV_per_atom": 113, "magnetic_order": "none"}, "notes_on_the_results": {"notes": ["No reliable coefficients were found. A vibration at Γ is imaginary, at 154i cm⁻¹, so in r²SCAN+rVV10 the crystal would distort, unless zero-point motion or heat holds it. The response to a strain is given only at a minimum. That vibration's kinetic energy is 76% O, 14% Se and 10% Te.", "The remaining notes are on the crystal's structure and ground state.", "Another structure of this formula, one from OQMD in space group P2_1/c, whose strongest bonds, judged by their lengths, form a three-dimensional network, lies 34 meV per atom below the crystal."]}, "run_times": {"this_property": ["r²SCAN+rVV10 finite-difference Γ-point phonons with their ground state (9 atoms, 128 k-points): 54 s on 16 vCPUs (AMD EPYC).", "r²SCAN DFPT permittivity and Born charges with their ground state (9 atoms, 128 k-points, further k-points of its own for the field's response): 14 s on 16 vCPUs (AMD EPYC).", "Together these used 18 vCPU-minutes."]}}